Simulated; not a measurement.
{"formula": "CoTa2Se5", "space_group": "Cmcm", "property": "one free layer's structure and bands, and the energy to peel it off the crystal", "method": {"name": "r²SCAN+rVV10", "program": "dft", "known_error": "Layers with moments or a Hubbard U are all but untested against measurement, and in our tests of r²SCAN+rVV10 on others its exfoliation energies lay within the wide scatter of measurements for three crystals and 35% under the one measurement for a fourth, and of gapless layers only graphene has been compared, whose work function it put 0.3 eV too low."}, "notes": ["The layer's values leave out spin–orbit coupling.", "The free layer keeps the order of spins that it has within the crystal, and no other was tried.", "r²SCAN can give a metal moments that the real one lacks, so the layer's may be false, and so may the bands that it has with them.", "The shortest contact between the crystal's layers is Se–Se.", "The layer was relaxed with about 14 Å of vacuum between its images, keeping its symmetry, and wasn't tested for distortions or unstable vibrations. Its cell is converged to about 0.3% by its stress, with any steps made between relaxations in fixed cells.", "The space group and the ground state are the bulk crystal's, as are the sizes of the errors in the later notes, though their warnings about the method hold for the layer too.", "The remaining notes are on the crystal's structure and ground state.", "Without a U, r²SCAN+rVV10 can turn an insulating sulfide or selenide with moments into a metal, as r²SCAN did GaV₄S₈ in our tests, though most such metals had no gap in HSE06 either.", "r²SCAN+rVV10 can give a metal moments that are too large, or that the real one lacks, and can choose the wrong order."], "caution": "Some of these results are doubtful; see the notes after them.", "structure": {"free_layer": {"layer_group_in_its_standard_setting": "pmmn", "cell": {"a": 3.446, "b": 15.673, "gamma": 90.0}, "columns": ["element", "x", "y", "height_Å", "moment_within_its_sphere_μB"], "atoms": [["Co", 0.75, 0.25, -0.643, 1.33], ["Co", 0.25, 0.75, 0.643, 1.33], ["Ta", 0.25, 0.1116, -0.377, -0.14], ["Ta", 0.25, 0.3884, -0.377, -0.14], ["Ta", 0.75, 0.6116, 0.377, -0.14], ["Ta", 0.75, 0.8884, 0.377, -0.14], ["Se", 0.75, 0.139, -2.212, 0.0], ["Se", 0.75, 0.361, -2.212, 0.0], ["Se", 0.25, 0.5484, -1.327, -0.01], ["Se", 0.25, 0.9516, -1.327, -0.01], ["Se", 0.75, 0.75, -1.01, 0.03], ["Se", 0.25, 0.25, 1.01, 0.03], ["Se", 0.75, 0.0484, 1.327, -0.01], ["Se", 0.75, 0.4516, 1.327, -0.01], ["Se", 0.25, 0.639, 2.212, 0.0], ["Se", 0.25, 0.861, 2.212, 0.0]], "relaxed_in": "r²SCAN+rVV10"}, "bulk_crystal": {"cell": {"a": 3.446, "b": 13.044, "c": 15.673}, "sites": [["Co", "4c", 0, 0.2004, 0.25], ["Ta", "8f", 0, 0.2791, 0.6117], ["Se", "4c", 0, 0.8271, 0.25], ["Se", "8f", 0, 0.0804, 0.1386], ["Se", "8f", 0, 0.3517, 0.0483]], "relaxed_in": "r²SCAN+rVV10", "starting_structure": "a guess, made by putting other elements into another crystal's structure, and relaxing or resizing it with learned potentials"}}, "values": {"exfoliation_energy_meV_per_Å2": 20.7, "exfoliation_energy_meV_per_atom": 70, "layer_band_gap_eV": 0.0, "layer_states_at_fermi_level_per_eV_per_atom": 0.23, "layer_band_overlap_eV": 0.38, "layer_work_function_eV": 5.23, "layer_magnetic_order": "ferromagnetic", "layer_net_moment_μB_per_formula_unit": 0.87, "layer_thickness_between_outermost_nuclei_Å": 4.42, "layer_strain_when_freed_percent": 0.0, "layer_spacing_in_the_crystal_Å": 6.52, "shortest_contact_between_layers_Å": 3.72}, "ground_state": {"method": "r²SCAN+rVV10", "program": "dft", "energy_above_hull_meV_per_atom": 0, "magnetic_order": "ferromagnetic", "kind_of_order_is_decided_in_this_method": false}, "notes_on_the_results": {"notes": ["The layer's bands overlap only slightly, and the method makes gaps too narrow, so the real layer may have one.", "The remaining notes are on the crystal's structure and ground state.", "The magnetic order is undecided, since the lowest states are too close to rank with confidence."]}, "run_times": {"this_property": ["r²SCAN+rVV10 single point, 10 runs (16 atoms, spin-polarised): from 46 s (64 k-points, cell with vacuum) to 3.6 min (640 k-points) on 16 vCPUs, summing to 22 min.", "r²SCAN+rVV10 relaxation in a fixed cell, 3 runs (16 atoms, 64 k-points, spin-polarised, cell with vacuum): from 71 s (5 steps) to 92 s (6 steps) on 16 vCPUs (Intel Xeon), summing to 4.2 min.", "r²SCAN+rVV10 single point with band energies, 2 runs (16 atoms, 64 k-points, spin-polarised, cell with vacuum): 75 s (bands at 32 k-points) and 2.0 min (bands at 86 k-points) on 16 vCPUs (Intel Xeon).", "Together these used 7.7 vCPU-hours."]}}